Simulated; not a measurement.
{"formula": "SrY2Se4", "space_group": "Pnma", "property": "effective masses", "method": {"name": "r²SCAN+rVV10 without spin–orbit coupling or phonons, as the bare bands' conductivity masses, averaged over each edge's carriers at 300 K", "program": "The DFT code and BoltzTraP2 26.3.1", "known_error": "In our tests against HSE06 with spin–orbit coupling, r²SCAN's mean masses were 8% off for the electrons of 12 semiconductors and 13% off for the holes of nine, which were mostly too light."}, "notes": ["A carrier's mass is the harmonic mean over directions.", "The distance to the next band is the least at one k-point, among the states within 0.1 eV of the edge.", "The remaining notes are on the crystal's structure and ground state.", "The gap in r²SCAN+rVV10 is typically 20 to 30% too narrow, by our tests."], "values": {"electron_mass_mₑ": 0.53, "electron_masses_by_direction_mₑ": {"along b": 0.3, "along c": 0.71, "along a": 1.1}, "electron_density_of_states_mass_mₑ": 0.61, "effective_density_of_conduction_states_at_300_K_per_cm3": 1.2e+19, "conduction_bottom_at": "Γ", "distance_to_the_next_conduction_band_eV": 0.22, "hole_mass_mₑ": 0.74, "hole_masses_by_direction_mₑ": {"along a": 0.36, "along c": 1.3, "along b": 2.1}, "hole_density_of_states_mass_mₑ": 1.2, "effective_density_of_valence_states_at_300_K_per_cm3": 3.2e+19, "valence_top_at": "Γ", "distance_to_the_next_valence_band_eV": 0.05}, "structure": {"cell": {"a": 12.524, "b": 4.127, "c": 14.901}, "sites": [["Sr", "4c", 0.2409, 0.25, 0.1648], ["Y", "4c", 0.0643, 0.25, 0.3896], ["Y", "4c", 0.0826, 0.25, 0.9017], ["Se", "4c", 0.09, 0.25, 0.5782], ["Se", "4c", 0.2939, 0.25, 0.8265], ["Se", "4c", 0.3692, 0.25, 0.5298], ["Se", "4c", 0.4747, 0.25, 0.2843]], "relaxed_in": "r²SCAN+rVV10", "starting_structure": "a calculated one from the Materials Project"}, "ground_state": {"method": "r²SCAN+rVV10", "program": "dft", "energy_above_hull_meV_per_atom": 0, "magnetic_order": "none"}, "run_times": {"this_property": ["r²SCAN+rVV10 single point with band energies, 6 runs (28 atoms, 12 k-points): from 23 s (bands at 24 k-points) to 2.7 min (bands at 320 k-points) on 16 vCPUs (AMD EPYC), summing to 11 min.", "r²SCAN+rVV10 single point with band energies (28 atoms, 12 k-points, bands at 1 k-point): 31 s on 4 vCPUs (AMD EPYC).", "BoltzTraP2, band interpolation and Boltzmann transport (28 atoms, 11 bands, 557 irreducible k-points): 12 s on 4 vCPUs (AMD EPYC).", "Together these used 3.0 vCPU-hours."]}}